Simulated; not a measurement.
{"formula": "YSiO", "space_group": "R-3m", "property": "relaxed structure and formation energy", "method": {"name": "r²SCAN", "program": "dft", "known_error": "On oxides and halides in our tests, it missed measured formation enthalpies by 0.07 eV per atom and volumes by 1% on average. Its competing phases and elements may have used any of our builds. Put on one zero, their energies agreed within 0.13 meV per atom in nine of ten, but about one magnetic run in fifty ended in another state."}, "notes": ["A learned potential took the relaxation's first steps, and DFT finished it. No distortion of lower symmetry was looked for, except any that an order of spins or orbitals brings, so the crystal may be unstable against one.", "The hull is built from a list of measured and predicted phases of these elements, in the same method. Most of those were relaxed by a learned potential and then loosely by DFT, which in a few left the potential's cell as it was.", "In our tests the cohesive energies of 22 transition metals missed by 0.4 eV per atom on average, and a compound carries its elements' errors in proportion.", "The formation energy is relative to hcp Y (ferromagnetic in r²SCAN, unlike the real metal; the moments lower that metal by about 40 meV per Y atom), diamond Si and O₂ molecules.", "Our list of phases has no other structure of this formula, so none was compared."], "structure": {"cell": {"a": 3.783, "c": 25.007}, "sites": [["Y", "6c", 0, 0, 0.2239], ["Si", "6c", 0, 0, 0.3528], ["O", "6c", 0, 0, 0.1315]], "relaxed_in": "r²SCAN", "before_relaxation": {"source": "a guess, made by putting other elements into another crystal's structure, and relaxing or resizing it with learned potentials", "space_group": "R-3m", "cell": {"a": 3.794, "c": 24.863}, "sites": [["Y", "6c", 0, 0, 0.2244], ["Si", "6c", 0, 0, 0.3517], ["O", "6c", 0, 0, 0.131]]}}, "values": {"formation_energy_eV_per_atom": -2.369, "energy_above_hull_meV_per_atom": 0, "cohesive_energy_eV_per_atom": 6.25, "band_gap_eV": 0.79, "gap_is_direct": false, "least_direct_gap_eV": 1.19, "density_g_per_cm3": 4.28, "volume_Å3_per_atom": 17.21, "magnetic_order": "none", "dimensions_of_bonding": 3, "is_polar": false, "nearest_neighbours_Å": {"Y–O": 2.25, "Si–Si": 2.39}, "neighbours": {"Y": "4 O (3 at 2.25 and 1 at 2.31 Å), 4 Si (3 at 3.14 and 1 at 3.22 Å) and 3 Y at 3.60 Å", "Si": "3 Si at 2.39 Å and 4 Y (3 at 3.14 and 1 at 3.22 Å)", "O": "4 Y (3 at 2.25 and 1 at 2.31 Å) [OY₄ tetrahedron, angles 104 to 114°]"}, "lowest_mixture_of_other_formulas": [{"formula": "Y2O3", "space_group": "Ia-3", "share_of_atoms": 0.556, "formation_energy_eV_per_atom": -3.871, "structure_is_from": "the Materials Project"}, {"formula": "Y3Si5", "space_group": "P-62c", "share_of_atoms": 0.296, "formation_energy_eV_per_atom": -0.725, "structure_is_from": "our own calculations"}, {"formula": "Si", "share_of_atoms": 0.148}], "energy_above_that_mixture_meV_per_atom": -4}, "notes_on_the_results": {"notes": ["Through its 4 O, Y shares edges with 3 Y, and corners with 6 Y (Y–O–Y 114°). That count leaves out Si.", "The relaxed crystal is itself among the listed phases, one built by analogy with a form of DySiO.", "No moments survive from a start with parallel spins.", "The band gap is indirect, from the zone-boundary point k = (0, 0, 1.5) to a point near k = (0.3, 0.3, 1.49). The least direct gap lies at the zone-boundary point k = (0, 0, 1.5). Here k is in the reciprocal axes of the conventional cell.", "At its size, the gap in r²SCAN is typically 20 to 40% too narrow, by our tests, and can be under half the real one."]}, "run_times": {"relaxation_and_ground_state": ["The learned potential PET-MAD, first guess at the structure, which DFT may not use (6 atoms): 13 s on 4 vCPUs (AMD EPYC).", "r²SCAN single point, 3 runs (6 atoms): from 5 s (100 k-points, spin-polarised) to 6 s (400 k-points) on 4 vCPUs (AMD EPYC), summing to 16 s.", "r²SCAN relaxation (6 atoms, 242 k-points, 7 steps): 8 s on 4 vCPUs (AMD EPYC).", "r²SCAN single point with band energies, 3 runs (6 atoms, 256 k-points): from 6 s (bands at 57 k-points) to 9 s (bands at 151 k-points) on 4 vCPUs (AMD EPYC), summing to 21 s.", "Together these used 3.9 vCPU-minutes."]}}